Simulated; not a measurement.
{"formula": "Bi2NiOsO8", "space_group": "P-1", "property": "Mössbauer parameters", "of": {"nucleus": "189Os"}, "method": {"name": "r²SCAN", "program": "dft", "known_error": "These runs use the DFT code's usual PAW data, as the ground state did."}, "notes": ["The parameters are for atoms at rest. Velocities are for the γ ray of 36.2 keV. They are calculated without the U, on the structure and in the magnetic order that r²SCAN+U gave. The coupling is eQVzz, for the ground level's tabulated quadrupole moment Q of +860 mb (Stone, IAEA, INDC(NDS)-0833, 2021).", "The hyperfine field rests on the calculated magnetic order, leaves out its orbital and dipolar parts, which can be as large, and isn't given as a value. It has hardly been tested at this nucleus, and may be several times off.", "The isomer shift is against a source of ¹⁸⁹Ir, from the density at the nucleus by a straight line that is fitted to the measured shifts of 5 sites. So few sites, none of them in an alloy, make the known error itself unsure, and three of them are complex ions, which we calculated in salts of our own choice. We haven't compared this nucleus's calculated couplings with measured ones.", "Spin–orbit coupling is left out, which can move the gradients at and beside Bi and Os. In our tests it moved some heavy elements' by next to nothing, and Bi's in Bi₂Se₃ by over half.", "The gradients are those of the magnetic state, whose order, uneven filling of the orbitals or slight distortion can give a site a gradient or an asymmetry that the structure's symmetry forbids.", "The remaining notes are on the crystal's structure and ground state.", "r²SCAN+U can choose the wrong magnetic order, or give one to a crystal that really has none."], "caution": "The crystal's structure or ground state is in some doubt; see the notes after the results.", "structure": {"cell": {"a": 5.57, "b": 5.747, "c": 6.019, "alpha": 75.52, "beta": 77.08, "gamma": 68.38}, "sites": [["Bi", "2i", 0.4219, 0.3508, 0.2797], ["Ni", "1a", 0, 0, 0], ["Os", "1b", 0, 0, 0.5], ["O", "2i", 0.1743, 0.1148, 0.2183], ["O", "2i", 0.1978, 0.0859, 0.6603], ["O", "2i", 0.2554, 0.6752, 0.5132], ["O", "2i", 0.2767, 0.6782, 0.0185]], "relaxed_in": "r²SCAN+U (U = 2.4 eV on Ni)", "starting_structure": "a calculated one from the Alexandria database"}, "values": {"sites": {"Os": {"isomer_shift_mm_per_s": -2.06, "quadrupole_coupling_mm_per_s": 13.26, "Vzz_1e21_V_per_m2": 18.6, "asymmetry": 0.39, "Vzz_axis": "towards a neighbouring O", "contact_hyperfine_field_T": null}}}, "ground_state": {"method": "r²SCAN+U", "program": "dft", "energy_above_hull_meV_per_atom": 55, "magnetic_order": "antiferromagnetic"}, "notes_on_the_results": {"notes": ["At Os the calculation gives a contact hyperfine field of zero.", "By Löwdin's projections in the DFT code, Os's d orbitals hold 5.49 electrons, and dxy + dx²−y² − (dxz + dyz)/2 − dz² is +0.11, with z along the axis of Vzz. These counts move charge from anions to cations, so they compare only between sites with like neighbours, and to about 0.03 electron. A positive imbalance makes Vzz more positive, but uneven p orbitals, which aren't counted, often outweigh it.", "The remaining notes are on the crystal's structure and ground state.", "The electrons with a U may settle in several states, and this is the lowest that a search found in this cell.", "The crystal comes out as a metal with its U, which suits insulators: a U favours moments, and an order of charges or orbitals that would open a gap can be missed."]}, "run_times": {"this_property": ["r²SCAN single point with electric field gradients (24 atoms, 600 k-points, spin-polarised): 6.5 min on 16 vCPUs (Intel Xeon).", "r²SCAN single point with electric field gradients on a coarser k-mesh as a check (24 atoms, 280 k-points, spin-polarised): 3.3 min on 16 vCPUs (Intel Xeon).", "r²SCAN single point, 3 runs (24 atoms, spin-polarised): from 24 s (32 k-points) to 5.1 min (280 k-points) on 16 vCPUs, summing to 7.5 min.", "Together these used 4.6 vCPU-hours."]}}